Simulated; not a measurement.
{"formula": "Sr8PdIn2", "space_group": "C2/m", "property": "orbital make-up of the electronic states", "method": {"name": "r²SCAN, with Löwdin's projections of the states", "program": "our DFT code", "known_error": "In our tests on 61 crystals, our DFT code and VASP agreed within 0.05 eV on a centre and 1 point on a share nine times in ten, but another choice of orbitals often changes a share by 10 to 60% of itself, and typically moves a centre by 0.1 eV, or by 0.3 for an early metal's d and 0.7 for a metal's p."}, "notes": ["Our DFT code projects the states on free atoms' orbitals, made orthogonal by Löwdin's method, and our own script averages over energy, so counts and shares are approximate.", "A shell's centre is the mean energy of the middle 80% of its filled states, over all its element's atoms, and its marks are the means around their 10% and 90% points. Its count includes its share of the bonds, so a formally empty shell has one too.", "Energies are from the Fermi level, and states are counted down to −12 eV, or −17 for In 5s and In 5p. A shell may have gaps between its marks, so its centre is a mean and needn't be a level. Weight in a distant band can pull a mark far out, and the centre too.", "Densities of states are of both spins, and are converged to about 5%, except beside narrow peaks and in dips. Those at the Fermi level are averaged over about 0.1 eV, so beside a steep edge they take in its tail.", "The rest of the states lies in shells that aren't named, such as most elements' outer s, or in no orbital, as between the atoms. Most metals' empty p shells aren't projected on, so their neighbours' counts and shares take in part of that weight.", "The empty d shell of Sr is projected on for the shares, and not for the counts.", "The d shell of Sr is wide enough to take in part of the neighbours' states, so its weight at the Fermi level can be too high.", "These states are calculated without spin–orbit coupling, which would split In 5p."], "caution": "The crystal's structure or ground state is in some doubt; see the notes after the results.", "values": {"filled_shells": {"Pd 4d": {"electrons_per_atom": 9.7, "centre_eV": -2.56, "lower_mark_eV": -2.6, "upper_mark_eV": -2.5}, "In 5s": {"electrons_per_atom": 1.7, "centre_eV": -5.05, "lower_mark_eV": -5.5, "upper_mark_eV": -3.0}, "In 5p": {"electrons_per_atom": 3.7, "centre_eV": -0.92, "lower_mark_eV": -1.9, "upper_mark_eV": -0.2}}, "states_at_the_fermi_level_per_eV_per_atom": 0.67, "mean_states_per_eV_per_atom_in_ranges_from_the_fermi_level": {"−1.5 to 0 eV": 0.69, "−0.3 to 0 eV": 0.84, "0 to 0.3 eV": 0.61, "0 to 1.5 eV": 0.84}, "shares_at_the_fermi_level_percent": {"Sr 4d": 65, "In 5p": 17, "Pd 4d": 1, "the rest": 17}, "states_at_the_fermi_level_per_eV_per_atom_of_its_element": {"Sr 4d": 0.6, "Pd 4d": 0.084, "In 5s": 0.017, "In 5p": 0.62}}, "structure": {"cell": {"a": 20.175, "b": 5.793, "c": 7.793, "beta": 108.74}, "sites": [["Sr", "4i", 0.0944, 0, 0.4195], ["Sr", "4i", 0.1548, 0, 0.9539], ["Sr", "4i", 0.2909, 0, 0.7014], ["Sr", "4i", 0.4746, 0, 0.205], ["Pd", "2a", 0, 0, 0], ["In", "4i", 0.3199, 0, 0.2948]], "relaxed_in": "r²SCAN", "starting_structure": "a calculated one from the Alexandria database"}, "ground_state": {"method": "r²SCAN", "program": "our DFT code", "energy_above_hull_meV_per_atom": 57, "magnetic_order": "ferromagnetic", "kind_of_order_is_decided_in_this_method": false}, "notes_on_the_results": {"notes": ["Within 1.5 eV of the Fermi level the density of states, per eV and atom and averaged over about 0.1 eV, is highest (1.37) at the upper end of that range. Within 1.5 eV of the Fermi level it is lowest (0.40) at −1.15 eV.", "The remaining notes are on the crystal's structure and ground state.", "The magnetic order is undecided, since a rougher run with opposed spins, which are slight within the atomic spheres, ended near or below parallel spins and wasn't followed up. DFT often gives a metal weak moments that the real one lacks, so this one's may not be real."]}, "run_times": {"this_property": ["Our DFT code, r²SCAN single point with density of states, 2 runs (11 atoms, 245 k-points, 1,296-point k-mesh for the density of states, spin-polarised): 4.4 to 4.5 min each on 16 vCPUs (AMD EPYC).", "Of these, the runs added for the analysis of the shells (methods run: r²SCAN) used 71 vCPU-minutes.", "Of these, the runs added for the analysis of the Fermi level (methods run: r²SCAN) used 70 vCPU-minutes.", "A calculation may also rest on runs that weren't added for it."]}}